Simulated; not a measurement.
{"formula": "Cs2KMnI6", "space_group": "P-3m1", "property": "relaxed structure and formation energy", "method": {"name": "r²SCAN+U+rVV10 (U = 1.7 eV on Mn)", "program": "dft", "known_error": "On oxides and halides with a U in our tests, it missed measured formation enthalpies by 0.03 eV per atom and volumes by 2% on average. Its competing phases and elements may have used any of our builds. Put on one zero, their energies agreed within 0.13 meV per atom in nine of ten, but about one magnetic run in fifty ended in another state."}, "notes": ["A learned potential took the relaxation's first steps, and DFT finished it. No distortion of lower symmetry was looked for, except any that an order of spins or orbitals brings, so the crystal may be unstable against one.", "The values with spin–orbit coupling rest on a further run, with no atom moved and the spins started along c. All the others leave it out.", "The hull is built from a list of measured and predicted phases of these elements, in the same method. Most of those were relaxed by a learned potential and then loosely by DFT, which in a few left the potential's cell as it was.", "The energies of the metals with a U, and of O₂, F₂ and Cl₂, each have a shift that is fitted to measured formation enthalpies.", "The states at the Fermi level are averaged over about 0.1 eV.", "The formation energy is relative to bcc Cs, bcc K, Mn's fitted energy and solid I₂.", "Our list of phases has no other structure of this formula, so none was compared.", "r²SCAN+U+rVV10 can choose the wrong magnetic order, or give one to a crystal that really has none."], "caution": "Some of these results are doubtful; see the notes after them.", "values": {"formation_energy_eV_per_atom": -1.256, "energy_above_hull_meV_per_atom": 83, "band_gap_eV": 0.0, "states_at_fermi_level_per_eV_per_atom": 0.19, "unenhanced_sommerfeld_coefficient_mJ_per_K2_per_mol_of_atoms": 0.44, "density_g_per_cm3": 4.03, "volume_Å3_per_atom": 46.2, "magnetic_order": "ferromagnetic", "kind_of_order_is_decided_in_this_method": false, "net_moment_μB_per_formula_unit": 4.0, "formation_energy_with_spin_orbit_eV_per_atom": -1.247, "band_gap_with_spin_orbit_eV": 0.0, "states_at_fermi_level_with_spin_orbit_per_eV_per_atom": 0.25, "dimensions_of_bonding": 3, "is_polar": false, "nearest_neighbours_Å": {"Mn–I": 2.86, "K–I": 3.39, "Cs–I": 3.92}, "neighbours": {"Cs": "9 I (3 at 3.92 and 6 at 4.04 Å)", "K": "6 I at 3.39 Å", "Mn": "6 I at 2.86 Å [MnI₆ octahedron]", "I": "1 Mn at 2.86 Å, 1 K at 3.39 Å and 3 Cs (1 at 3.92 and 2 at 4.04 Å)"}, "lowest_mixture_of_other_formulas": [{"formula": "CsMnI3", "space_group": "P6_3/mmc", "share_of_atoms": 0.5, "formation_energy_eV_per_atom": -1.257, "structure_is_from": "the Materials Project"}, {"formula": "CsI3", "space_group": "Pnma", "share_of_atoms": 0.2, "formation_energy_eV_per_atom": -0.954, "structure_is_from": "the Materials Project"}, {"formula": "KI", "space_group": "Fm-3m", "share_of_atoms": 0.2, "formation_energy_eV_per_atom": -1.693, "structure_is_from": "the Materials Project"}, {"formula": "CsI", "space_group": "Pm-3m", "share_of_atoms": 0.1, "formation_energy_eV_per_atom": -1.802, "structure_is_from": "the Materials Project"}], "energy_above_that_mixture_meV_per_atom": 83}, "structure": {"cell": {"a": 8.077, "c": 8.177}, "sites": [["Cs", "2d", "1/3", "2/3", 0.314], ["K", "1a", 0, 0, 0], ["Mn", "1b", 0, 0, 0.5], ["I", "6i", 0.1677, 0.8323, 0.7009]], "relaxed_in": "r²SCAN+U+rVV10 (U = 1.7 eV on Mn)", "before_relaxation": {"source": "a calculated one from the Alexandria database", "space_group": "P-3m1", "cell": {"a": 8.282, "c": 8.551}, "sites": [["Cs", "2d", "1/3", "2/3", 0.3347], ["K", "1a", 0, 0, 0], ["Mn", "1b", 0, 0, 0.5], ["I", "6i", 0.1609, 0.8391, 0.6923]]}}, "notes_on_the_results": {"notes": ["The magnetic order is undecided, since the lowest states are too close to rank with confidence.", "The Mn ions lie on a symmetry axis and, by a rough count from the net moment, may have their d level partly filled. Uniform strains that split it led to no clearly lower state, but no run started from a Jahn–Teller distortion that alternates from ion to ion. So r²SCAN+U+rVV10 could have missed a gap that needs such a distortion, or an order of the orbitals or charges.", "Occupations of the d shells' natural orbitals, out of 1 for each spin, with U = 1.7 eV on Mn: Mn, majority 1.00 × 3, 0.95 × 2 and minority 0.15 × 2, 0.03 × 3.", "The electrons with a U may settle in several states, and this is the lowest that a search found in this cell.", "It has no gap, as the valence and conduction bands overlap, by at least 0.46 eV.", "With spin–orbit coupling it has no gap, as the valence and conduction bands, of both spins together, overlap by at least 0.24 eV. Without it there is none, as they overlap by at least 0.46 eV. The two overlaps come from different k-points, so a change in them needn't all be the coupling's.", "The crystal comes out as a metal with its U, which suits insulators: a U favours moments, and an order of charges or orbitals that would open a gap can be missed."]}, "run_times": {"relaxation_and_ground_state": ["The learned potential PET-OMat, first guess at the structure, which DFT may not use (10 atoms): 10 s on 4 vCPUs (AMD EPYC).", "r²SCAN+U+rVV10 single point, 5 runs (10 atoms, spin-polarised): from 18 s (18 k-points, light settings) to 33 s (18 k-points) on 4 vCPUs (Intel Xeon), summing to 2.1 min.", "r²SCAN+U+rVV10 single point, 6 runs (spin-polarised, light settings): from 10 s (10 atoms, 4×4×4 k-mesh) to 50 s (40 atoms, 16 k-points) on 16 vCPUs (Intel Xeon), summing to 2.5 min.", "r²SCAN+U+rVV10 search for the lowest filling of the orbitals, 2 runs (10 atoms, 9 k-points, spin-polarised, light settings): 35 s each on 4 vCPUs (Intel Xeon).", "r²SCAN+U+rVV10 relaxation, 4 runs (spin-polarised): from 11 s (10 atoms, 6×6×6 k-mesh, 2 steps) to 40 s (20 atoms, 108 k-points, 2 steps) on 16 vCPUs, summing to 92 s.", "r²SCAN+U+rVV10 single point with band energies, 3 runs (10 atoms, 6×6×6 k-mesh, spin-polarised): from 21 s (bands at 7 k-points) to 76 s (bands at 74 k-points) on 16 vCPUs (Intel Xeon), summing to 2.3 min.", "r²SCAN+U+rVV10 single point with density of states (10 atoms, 4×4×4 k-mesh, 8×8×8 k-mesh for the density of states, spin-polarised): 28 s on 16 vCPUs (Intel Xeon).", "r²SCAN+U+rVV10+SOC single point with density of states (10 atoms, 4×4×4 k-mesh, 8×8×8 k-mesh for the density of states): 49 s on 16 vCPUs (Intel Xeon).", "r²SCAN+U+rVV10+SOC single point with band energies (10 atoms, 4×4×4 k-mesh, bands at 15 k-points): 46 s on 16 vCPUs (Intel Xeon).", "Together these used 2.5 vCPU-hours."]}}